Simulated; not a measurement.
{"formula": "LiYW2O8", "space_group": "P2/c", "property": "Bader charges", "method": {"name": "r²SCAN, with Bader's analysis of the density", "program": "our DFT code", "known_error": "In our tests on over 100 crystals, our DFT code's and VASP's mean charges of an element differed by 0.01 e in the median, and by about 0.3 e at most, in perchlorates, where our DFT code's match a calculation with all the electrons."}, "notes": ["Sites are numbered by element in the order of the structure's list, and are given only where an element's atoms differ by 0.05 e or more.", "A Bader charge is not an oxidation state: in a salt it's usually smaller, and in an alloy it also counts how the atoms share the space.", "Our own script averages the atoms' charges, and gives any maximum of the density on a bond between two like atoms of a non-metal or metalloid to those atoms.", "The values leave out spin–orbit coupling.", "The remaining notes are on the crystal's structure and ground state.", "In a wide-gap oxide of Ti, V, Nb, Ta, Mo or W, the gap in r²SCAN is typically 0 to 15% below the measured edge of absorption, by our tests."], "values": {"mean_charges_e": {"Li": 0.92, "Y": 2.33, "W": 3.1, "O": -1.18}, "charges_of_unlike_sites_e": {"O1": -1.26, "O2": -1.13, "O3": -1.13, "O4": -1.2}, "mean_basin_volumes_Å3": {"Li": 3.4, "Y": 12.4, "W": 9.0, "O": 14.0}}, "structure": {"cell": {"a": 4.973, "b": 5.891, "c": 10.895, "beta": 113.89}, "sites": [["Li", "2e", 0, 0.2466, 0.25], ["Y", "2f", 0.5, 0.8113, 0.25], ["W", "4g", 0.266, 0.3204, 0.018], ["O", "4g", 0.1489, 0.3923, 0.5954], ["O", "4g", 0.2256, 0.1309, 0.1363], ["O", "4g", 0.2861, 0.1334, 0.893], ["O", "4g", 0.3515, 0.4132, 0.387]], "relaxed_in": "r²SCAN", "starting_structure": "a calculated one from the Materials Project"}, "ground_state": {"method": "r²SCAN", "program": "our DFT code", "energy_above_hull_meV_per_atom": 0, "magnetic_order": "none"}, "run_times": {"this_property": ["Our DFT code, r²SCAN single point with Bader charges (24 atoms, 140 k-points): 14 s on 16 vCPUs (AMD EPYC)."]}}